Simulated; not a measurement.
{"formula": "Nb2NiPd9", "space_group": "P4/mmm", "property": "orbital make-up of the electronic states", "method": {"name": "r²SCAN, with Löwdin's projections of the states", "program": "our DFT code", "known_error": "In our tests on 61 crystals, our DFT code and VASP agreed within 0.05 eV on a centre and 1 point on a share nine times in ten, but another choice of orbitals often changes a share by 10 to 60% of itself, and typically moves a centre by 0.1 eV, or by 0.3 for an early metal's d and 0.7 for a metal's p."}, "notes": ["Our DFT code projects the states on free atoms' orbitals, made orthogonal by Löwdin's method, and our own script averages over energy, so counts and shares are approximate.", "A shell's centre is the mean energy of the middle 80% of its filled states, over all its element's atoms, and its marks are the means around their 10% and 90% points. Its count includes its share of the bonds, so a formally empty shell has one too.", "Energies are from the Fermi level, and states are counted down to −12 eV, or −17 for Nb 4d. A shell may have gaps between its marks, so its centre is a mean and needn't be a level. Weight in a distant band can pull a mark far out, and the centre too.", "Densities of states are of both spins, and are converged to about 5%, except beside narrow peaks and in dips. Those at the Fermi level are averaged over about 0.1 eV, so beside a steep edge they take in its tail.", "The rest of the states lies in shells that aren't named, such as most elements' outer s, or in no orbital, as between the atoms. Most metals' empty p shells aren't projected on, so their neighbours' counts and shares take in part of that weight.", "The remaining notes are on the crystal's structure and ground state.", "r²SCAN can give a metal moments that are too large, or that the real one lacks, and can choose the wrong order."], "values": {"filled_shells": {"Nb 4d": {"electrons_per_atom": 4.0, "centre_eV": -3.57, "lower_mark_eV": -5.8, "upper_mark_eV": -0.9}, "Ni 3d": {"electrons_per_atom": 8.7, "centre_eV": -2.1, "lower_mark_eV": -4.0, "upper_mark_eV": -0.7}, "Pd 4d": {"electrons_per_atom": 9.2, "centre_eV": -3.51, "lower_mark_eV": -5.5, "upper_mark_eV": -1.4}}, "states_at_the_fermi_level_per_eV_per_atom": 0.37, "mean_states_per_eV_per_atom_in_ranges_from_the_fermi_level": {"−1.5 to 0 eV": 0.85, "−0.3 to 0 eV": 0.28, "0 to 0.3 eV": 0.34, "0 to 1.5 eV": 0.9}, "shares_at_the_fermi_level_percent": {"Ni 3d": 44, "Nb 4d": 22, "Pd 4d": 21, "the rest": 13}, "states_at_the_fermi_level_per_eV_per_atom_of_its_element": {"Nb 4d": 0.49, "Ni 3d": 1.95, "Pd 4d": 0.11}}, "structure": {"cell": {"a": 3.913, "c": 11.704}, "sites": [["Nb", "2g", 0, 0, 0.3224], ["Ni", "1a", 0, 0, 0], ["Pd", "1c", 0.5, 0.5, 0], ["Pd", "2e", 0, 0.5, 0.5], ["Pd", "2h", 0.5, 0.5, 0.3349], ["Pd", "4i", 0, 0.5, 0.1669]], "relaxed_in": "r²SCAN", "starting_structure": "a calculated one from the Alexandria database"}, "ground_state": {"method": "r²SCAN", "program": "our DFT code", "energy_above_hull_meV_per_atom": 39, "magnetic_order": "antiferromagnetic"}, "notes_on_the_results": {"notes": ["Within 1.5 eV of the Fermi level the density of states, per eV and atom and averaged over about 0.1 eV, is highest (1.65) at +0.60 eV. It stays above half of that from +0.38 to +1.08 eV. Within 1.5 eV of the Fermi level it is lowest (0.26) at −0.20 eV."]}, "run_times": {"this_property": ["Our DFT code, r²SCAN single point with density of states (24 atoms, 135 k-points, 918-point k-mesh for the density of states, spin-polarised): 4.5 min on 16 vCPUs (Intel Xeon)."]}}